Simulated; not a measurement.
{"formula": "Y3ZrS6", "space_group": "R-3", "property": "magnetic ground state among collinear orders", "method": {"name": "r²SCAN", "program": "dft", "known_error": "On metals with no moment on V to Ni or in an f shell in our tests, it told rightly whether a magnet has a net moment or is an antiferromagnet in 4 of 7, gave moments to 7 of 18 that have no magnetic order, and made weak magnets' moments several times too large. Its competing phases and elements may have used any of our builds. Put on one zero, their energies agreed within 0.13 meV per atom in nine of ten, but about one magnetic run in fifty ended in another state."}, "notes": ["The moments are spins alone, and a site's is that within a sphere whose radius is about 0.4 of its atom's shortest bond.", "A label such as Zr1 counts that element's sites, in the structure's order.", "The polarisation is averaged over about 0.1 eV.", "r²SCAN can give a metal moments that are too large, or that the real one lacks, and can choose the wrong order."], "caution": "Some of these results are doubtful; see the notes after them.", "values": {"magnetic_order": "ferromagnetic", "kind_of_order_is_decided_in_this_method": false, "net_moment_μB_per_formula_unit": 1.0, "magnetisation_T": 0.047, "site_moments_μB": {"Y": 0.03, "Zr1": 0.37, "Zr2": 0.45}, "spin_polarisation_at_fermi_level_percent": 93, "whole_band_gap_of_the_insulating_spin_eV": 2.84, "list_of_orders_from_another_structure_or_filling": [{"order": "parallel spins", "energy_meV_per_magnetic_atom": 0}, {"order": "spins opposed in all of the Zr1–Zr2 pairs at 6.66 Å and 1/3 at 6.92 Å", "energy_meV_per_magnetic_atom": 3.1}, {"order": "spins opposed in all of the Zr1–Zr2 pairs at 6.66 Å and all at 6.92 Å", "energy_meV_per_magnetic_atom": 3.8}, {"order": "spins opposed in none of the Zr1–Zr2 pairs at 6.66 Å and 2/3 at 6.92 Å", "energy_meV_per_magnetic_atom": 4.6}]}, "structure": {"cell": {"a": 11.348, "c": 13.315}, "sites": [["Y", "18f", 0.052, 0.272, 0.1975], ["Zr", "3a", 0, 0, 0], ["Zr", "3b", 0, 0, 0.5], ["S", "18f", 0.0214, 0.2057, 0.3959], ["S", "18f", 0.0316, 0.1935, 0.8819]], "relaxed_in": "r²SCAN", "starting_structure": "a calculated one from the Alexandria database"}, "ground_state": {"method": "r²SCAN", "program": "dft", "energy_above_hull_meV_per_atom": 91}, "notes_on_the_results": {"notes": ["By their coarse meshes of k-points, the list's energies can be several meV off.", "The runs in the list of orders had another structure, spin state or filling of the orbitals than the ground state, so their energies don't measure the coupling of its spins.", "The magnetic order is undecided, since the lowest states are too close to rank with confidence. One of them has opposed spins and no net moment, and the values are for another.", "This is the lowest state found from 14 collinear starts. The list's distances and energies, per Zr, are from rougher runs with fewer k-points, on one structure close to the final one. With the two compared states relaxed and with the full k-points, the best other state lies 1.8 meV per Zr higher.", "Parallel spins gain 22 meV per Zr on leaving the crystal's symmetry, under which the electrons share a degenerate level's orbitals equally. That comes from filling some of those orbitals rather than others, together with the distortion, and mostly from the filling if the atoms hardly move.", "A distortion to a lower symmetry strains the crystal by up to 0.2% and shifts atoms by up to 0.05 Å, which is averaged out in the structure that is given. Before that averaging, Zr2 has 6 S (2 at 2.60, 2 at 2.62 and 2 at 2.63 Å).", "It is a half-metal, with its gap in the minority spin. The polarisation's average reaches an edge of that gap, so the polarisation isn't a half-metal's 100% in the other spin, and the crystal may only be near one.", "The ground state's bands, in r²SCAN, touch or overlap only slightly, and that functional can close a real gap."]}}